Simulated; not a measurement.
{"property": "core-level binding energies and their shifts (XPS)", "surface": "bare anatase TiO₂(101)", "species": "SiMe3(OMe) (methoxytrimethylsilane), adsorbed whole. Its O is bonded to 1 Ti of the surface.", "structure_from": "r²SCAN+rVV10 in our DFT code relaxed it, after a search with a learned potential. It's the lowest structure found in which the adsorbate stays whole, and its reactions, which may lead lower, weren't searched for. In that functional it lies at -1.13 eV from the clean slab and the free adsorbate.", "series": ["Core levels after adsorption of trimethylsilyl compounds, Me3SiX, on bare anatase TiO₂(101), changing the group X", "Core levels after adsorption of SiMe3(OMe) on bare oxides, changing the oxide"], "slab": "The slab was cut from the bulk crystal, with 4 corrugated layers, of which the lowest is held. Its back is bare and relaxed. Here its cell has 97 O, 48 Ti, Si, 4 C and 12 H in all, on 1.16 nm², which makes 0.86 of the added species per nm².", "definition": "A binding energy is the energy that takes one electron out of that atom's core shell, with the other electrons relaxed and the nuclei held, as in the main line of an X-ray photoelectron spectrum (XPS). It counts from the clean face's vacuum level, with the substrate's own lines held where they are on the clean face, as spectra are aligned in practice. A measured spectrum counts from the sample's Fermi level, and so lies several eV lower, so it's the distances between the lines here, the substrate's included, that compare with one. A shift is this line less the other, so that a positive one is a higher binding energy. Its initial-state part is the change in the depth of the shell's Kohn–Sham level without a hole, and its final-state part is the rest, which is negative where the hole is better screened. Satellites, multiplets and vibrations are left out.", "method": "Plane-wave PAW DFT in VASP 6.6.1, in r²SCAN, HSE06 and PBEsol, all on that one structure, with a cutoff of 450 eV, real-space projectors, Gaussian smearing of 0.05 eV, the Γ point, and the Coulomb kernel cut off across the vacuum. The PAW files are O, Ti_sv, Si_GW, C and H. Each energy is the difference of two self-consistent total energies, with and without the hole (ΔSCF). The hole is spherical and has no spin, and the rest of the core is frozen. The runs have no spin. The electron leaves the slab. Our own classical correction turns the thin slab, with a hole in every cell, into a thick solid with one hole. It treats the hole as a charge in a layered dielectric (after Komsa and Pasquarello, Phys. Rev. Lett. 110, 095505, 2013), whose permittivity is the slab's own answer to a field in r²SCAN. With a hole the bands' fillings are held, with few or no empty bands, so VASP's warnings of too few bands and of their order are expected. The energy is minimised until a step gains under 3 meV, or for at most 16 steps (twice, if those still gain over 30), in PBEsol from the ground state's orbitals, and then in each other functional from the last one's. That aims at the state which grows out of the ground state, though where the hole pulls an empty level down, electrons can drift into it. Charges are Bader's, from critic2, and count the hole's own. They're only a rough guide to a shift, since a hole makes its atom's basin swell, and the border between two atoms of one element moves easily. So a species' gain of Bader electrons overstates what the hole draws from the slab, most of all where its atom is bonded to the surface. A bond here is a distance within about 0.4 Å of the sum of two covalent radii.", "scale": "The calculation gives only differences, so each functional is made to match one measured line of each element, which no shift depends on: Si 2p3/2 at 107.1 eV in SiH4 gas (our estimate from the 107.3 eV that Ozaki et al., 2016 give for Si 2p, which we take for the doublet's centre); O 1s at 539.9 eV in H2O gas (as given by Ozaki et al., 2016); C 1s at 290.84 eV in CH4 gas (as given by Wang and Chong, 2025); Ti 2p3/2 at 453.8 eV from the Fermi level in titanium (as given by the X-Ray Data Booklet), with HSE06 made to match r²SCAN on TiCl4 gas instead. ", "known_errors": "Our lab check was on OH, water and small molecules on oxides, half of them on TiO₂. r²SCAN missed 14 measured shifts between two lines of one element in one sample by 0.30 eV on average, or 11% of their mean size (HSE06 by 0.31 eV and PBEsol by 0.29 eV), and by 1.1 at most, and had the right sign in 14 of the 14 of 0.2 eV or more. It missed 4 distances between lines of unlike elements by 0.34 eV on average, or 0.16% (HSE06 by 0.26 eV and PBEsol by 0.53 eV), and by 0.5 at most. That met our own marks. It had no case like this one, with such a species on this sort of substrate, so these values' errors may be larger. A transition metal's own line in a compound is less sure: r²SCAN missed 6 measured shifts of Ti, Cr, Fe and Co between gases by 0.45 eV on average, or 18% (HSE06 by 0.30 eV). The scale of Ti is set in a metallic crystal, and carries over to other materials less well. On such scales r²SCAN's binding energies of gases were off from measurements by -0.1 to +0.1 eV for Sn, -1.2 to -0.3 eV for Ti, -1.1 to -0.3 eV for Cr, +0.3 to +0.4 eV for Fe and +0.2 to +0.9 eV for Co (at most 0.3%), and no other element was tested. A distance between such a line and another element's has that error too, and shifts between like compounds should be surer. On the molecules by which we chose the PAW files, r²SCAN's shifts differed on average from those of all-electron PySCF, whose whole core relaxes, by 0.18 eV for Si (7%; 6 molecules; 0.11 eV in the final-state part alone), 0.03 eV for O (2%; 8 molecules; 0.05 eV in the final-state part alone), 0.05 eV for C (1%; 10 molecules; 0.03 eV in the final-state part alone) and 0.09 eV for Ti (3%; 3 molecules; 0.10 eV in the final-state part alone). In tests on a few insulators and semiconductors, a line moved by 0.03 eV on average and 0.16 at most with the holes twice as far apart, at the same coverage (21 holes, in PBEsol); by 0.03 eV on average and 0.10 at most with a thicker slab (9 holes, in PBEsol); by 0.01 eV on average and 0.08 at most with a finer k-mesh (15 holes, in PBEsol); by 0.03 eV on average and 0.13 at most with a cutoff of 600 eV and exact projectors (9 holes, in r²SCAN). Between our thin slabs of one compound, the distance of the substrate's own lines from each other varies by up to about 0.4 eV (0.7 in SrTiO₃). No shift of a surface species from a free molecule was checked against measurements, and such a one also has the error of the face's vacuum level. The lines are for this coverage, and include the field of the species in the other cells. In three PBEsol tests outside metals, a quarter of the coverage moved a line by 0.14 to 0.37 eV, or 14 to 27% of the species' change to the vacuum level. A line also depends on its structure: bonds 0.02 Å shorter moved one molecule's Hf 4f by 0.22 eV.", "substrate": {"about": "Its own lines are of a hole on one atom near the clean slab's middle, which is only 6 Å under its outermost atoms, moved by their initial-state shifts to the mean of that element's atoms there.", "binding_energy_eV": {"Ti 2p3/2": {"r²SCAN": 463.4, "HSE06": 463.7, "PBEsol": 462.98}, "O 1s": {"r²SCAN": 535.58, "HSE06": 535.64, "PBEsol": 535.67}}, "electronic_permittivity_in_the_slab's_middle_in_r²SCAN": 5.3, "change_of_the_vacuum_level_from_the_clean_face's_in_r²SCAN_eV": -0.97}, "lines": [{"line": "Si 2p3/2", "atom": "Si1", "which_is": "Si in SiMe3(OMe), bonded to O and 3 C", "atoms_like_it_with_itself": 1, "bond_lengths_ang": {"O": [1.71], "C": [1.86, 1.86, 1.87]}, "height_over_the_clean_face's_outermost_heavy_atom_ang": 2.6, "binding_energy_eV": {"r²SCAN": 106.72, "HSE06": 106.8, "PBEsol": 106.63}, "shifts": [{"from": "free SiMe3(OMe)'s Si bonded to O and 3 C", "eV": {"r²SCAN": 0.41, "HSE06": 0.45, "PBEsol": 0.33}, "initial-state_part_in_r²SCAN_eV": 1.49, "final-state_part_in_r²SCAN_eV": -1.08}], "in_r²SCAN": {"bader_charge_without_and_with_the_hole_e": [2.89, 2.16], "species'_gain_of_bader_electrons_with_the_hole": 0.09, "correction_for_the_hole's_images_already_included_eV": 3.79}}, {"line": "O 1s", "atom": "O2", "which_is": "O in SiMe3(OMe), bonded to C and Si, and to Ti of the surface", "atoms_like_it_with_itself": 1, "bond_lengths_ang": {"C": [1.45], "Si": [1.71], "surface Ti": [2.27]}, "height_over_the_clean_face's_outermost_heavy_atom_ang": 1.4, "binding_energy_eV": {"r²SCAN": 538.13, "HSE06": 538.16, "PBEsol": 538.13}, "shifts": [{"from": "the substrate's own line", "eV": {"r²SCAN": 2.55, "HSE06": 2.52, "PBEsol": 2.46}, "initial-state_part_in_r²SCAN_eV": 0.92, "final-state_part_in_r²SCAN_eV": 1.63}, {"from": "free SiMe3(OMe)'s O bonded to C and Si", "eV": {"r²SCAN": 0.55, "HSE06": 0.62, "PBEsol": 0.46}, "initial-state_part_in_r²SCAN_eV": 2.11, "final-state_part_in_r²SCAN_eV": -1.56}], "in_r²SCAN": {"bader_charge_without_and_with_the_hole_e": [-1.36, -0.8], "species'_gain_of_bader_electrons_with_the_hole": 0.12, "correction_for_the_hole's_images_already_included_eV": 3.62}}, {"line": "C 1s", "atom": "C3", "which_is": "C in SiMe3(OMe), bonded to 3 H and Si", "atoms_like_it_with_itself": 3, "bond_lengths_ang": {"H": [1.09, 1.09, 1.09], "Si": [1.87]}, "height_over_the_clean_face's_outermost_heavy_atom_ang": 3.9, "binding_energy_eV": {"r²SCAN": 290.03, "HSE06": 290.1, "PBEsol": 290.03}, "shifts": [{"from": "free SiMe3(OMe)'s C bonded to 3 H and Si", "eV": {"r²SCAN": 0.22, "HSE06": 0.26, "PBEsol": 0.16}, "initial-state_part_in_r²SCAN_eV": 1.1, "final-state_part_in_r²SCAN_eV": -0.88}], "in_r²SCAN": {"bader_charge_without_and_with_the_hole_e": [-0.68, -1.4], "species'_gain_of_bader_electrons_with_the_hole": 0.07, "range_of_the_like_atoms'_initial-state_shifts_from_this_one_eV": [-0.13, 0.09], "correction_for_the_hole's_images_already_included_eV": 3.98}}, {"line": "C 1s", "atom": "C4", "which_is": "C in SiMe3(OMe), bonded to 3 H and O", "atoms_like_it_with_itself": 1, "bond_lengths_ang": {"H": [1.09, 1.09, 1.09], "O": [1.45]}, "height_over_the_clean_face's_outermost_heavy_atom_ang": 2.0, "binding_energy_eV": {"r²SCAN": 291.99, "HSE06": 292.06, "PBEsol": 291.85}, "shifts": [{"from": "free SiMe3(OMe)'s C bonded to 3 H and O", "eV": {"r²SCAN": -0.15, "HSE06": -0.09, "PBEsol": -0.23}, "initial-state_part_in_r²SCAN_eV": 1.18, "final-state_part_in_r²SCAN_eV": -1.33}], "in_r²SCAN": {"bader_charge_without_and_with_the_hole_e": [0.41, -0.64], "species'_gain_of_bader_electrons_with_the_hole": 0.1, "correction_for_the_hole's_images_already_included_eV": 3.66}}, {"line": "Ti 2p3/2", "atom": "Ti5", "which_is": "surface Ti bonded to 5 O, and to O of the species", "atoms_like_it_with_itself": 1, "bond_lengths_ang": {"O": [1.83, 1.85, 1.94, 1.98, 2.07], "species O": [2.27]}, "height_over_the_clean_face's_outermost_heavy_atom_ang": -0.7, "doubt": "Its energy was slow to settle, probably as electrons drifted into a level that the hole pulls down. So every functional's value may include some or all of that transfer, and a measured line may be split, or lie higher. ", "binding_energy_eV": {"r²SCAN": 463.44, "HSE06": 463.73, "PBEsol": 463.01}, "shifts": [{"from": "the substrate's own line", "eV": {"r²SCAN": 0.04, "HSE06": 0.04, "PBEsol": 0.02}, "initial-state_part_in_r²SCAN_eV": -0.12, "final-state_part_in_r²SCAN_eV": 0.16}], "in_r²SCAN": {"bader_charge_without_and_with_the_hole_e": [2.31, 2.1], "correction_for_the_hole's_images_already_included_eV": 3.21}}], "agreement_of_the_functionals": {"shifts_whose_sign_they_agree_on": 4, "shifts_whose_sign_they_disagree_on": 0, "other_shifts_within_0.1_eV_of_zero_in_one_or_more": 2, "their_mean_span": "0.10 eV, or 16% of the shifts' mean size"}, "clean_face's_top_atoms'_binding_energies_in_r²SCAN_eV": ["O bonded to 2 Ti, 0.0 Å deep: 535.58", "Ti bonded to 5 O, 0.9 Å deep: 463.26", "O bonded to 3 Ti, 0.6 Å deep: 535.92", "Ti bonded to 6 O, 1.4 Å deep: 463.46", "O bonded to 3 Ti, 1.4 Å deep: 535.66", "O bonded to 3 Ti, 2.4 Å deep: 536.18"], "structure": {"about": "In Å, with z along the outward normal. The atoms with lines are numbered, and the rest of the species and the slab's nearest atoms follow.", "cell_ang": [[11.325, 0.0, 0.0], [0.0, 10.247, 0.0], [0.0, 0.0, 28.0]], "atoms": ["Si1 0.00 0.00 0.00", "O2 1.19 0.39 -1.16", "C3 0.11 1.29 1.35", "C4 2.51 0.47 -0.56", "Ti5 1.23 1.15 -3.30", "H -0.77 1.20 2.00", "H 0.09 2.29 0.91", "H 0.99 1.21 1.99", "C -1.74 0.08 -0.65", "H -1.95 -0.65 -1.42", "H -2.40 -0.15 0.20", "H -1.99 1.10 -0.95", "C 0.40 -1.71 0.60", "H 0.38 -2.40 -0.25", "H -0.35 -2.05 1.32", "H 1.38 -1.78 1.08", "H 2.96 1.43 -0.82", "H 3.12 -0.36 -0.93", "H 2.44 0.41 0.53", "O 1.26 2.82 -2.53", "O 1.25 2.11 -4.88", "O -0.65 0.67 -3.31", "O 3.15 0.66 -3.29", "O 1.25 -0.79 -4.03", "O -2.52 2.77 -2.59", "O -0.63 -2.34 -2.62", "Ti -2.54 1.15 -3.46", "O 3.13 -2.34 -2.61", "O -2.53 -0.80 -4.03", "Ti 1.25 3.92 -3.98", "Ti -0.62 -1.17 -4.07", "O 5.00 2.75 -2.59", "Ti 3.12 -1.17 -4.04", "O -4.40 -2.36 -2.59", "O -4.42 0.64 -3.22", "Ti 5.03 1.15 -3.48"]}, "run_times": ["the ground state of a slab in VASP, in PBEsol and then r²SCAN and then HSE06, with its answer to a field (162 atoms): 3,748 s on 16 vCPUs (AMD EPYC).", "a core hole of a slab in VASP, in PBEsol and then r²SCAN and then HSE06, 5 runs (162 atoms): 2,550 to 3,379 s each on 16 vCPUs (AMD EPYC, Intel Xeon)."]}